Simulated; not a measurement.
{"formula": "BaSr8Au4", "space_group": "C2/m", "property": "relaxed structure and formation energy", "method": {"name": "r²SCAN", "program": "dft", "known_error": "On alloys and other crystals with few anions or none in our tests, it missed measured formation enthalpies by 0.05 eV per atom and volumes by 1.5% on average. Its competing phases and elements may have used any of our builds. Put on one zero, their energies agreed within 0.13 meV per atom in nine of ten, but about one magnetic run in fifty ended in another state."}, "notes": ["A learned potential took the relaxation's first steps, and DFT finished it. No distortion of lower symmetry was looked for, except any that an order of spins or orbitals brings, so the crystal may be unstable against one.", "The values with spin–orbit coupling rest on a further run, with no atom moved and the spins started along c. All the others leave it out.", "The hull is built from a list of measured and predicted phases of these elements, in the same method. Most of those were relaxed by a learned potential and then loosely by DFT, which in a few left the potential's cell as it was.", "In our tests the cohesive energies of 22 transition metals missed by 0.4 eV per atom on average, and a compound carries its elements' errors in proportion.", "The states at the Fermi level are averaged over about 0.1 eV.", "A label such as Sr1 counts that element's sites, in the structure's order.", "The formation energy is relative to bcc Ba, fcc Sr (ferromagnetic in r²SCAN, unlike the real metal; the moments lower that metal by about 8 meV per Sr atom) and fcc Au.", "Our list of phases has no other structure of this formula, so none was compared.", "r²SCAN can give a metal moments that are too large, or that the real one lacks, and can choose the wrong order."], "caution": "Some of these results are doubtful; see the notes after them.", "structure": {"cell": {"a": 22.073, "b": 4.541, "c": 15.019, "beta": 130.46}, "sites": [["Ba", "2a", 0, 0, 0], ["Sr", "4i", 0.0384, 0, 0.7385], ["Sr", "4i", 0.2908, 0, 0.9276], ["Sr", "4i", 0.331, 0, 0.6565], ["Sr", "4i", 0.3666, 0, 0.4069], ["Au", "4i", 0.1451, 0, 0.4624], ["Au", "4i", 0.337, 0, 0.1744]], "relaxed_in": "r²SCAN", "before_relaxation": {"source": "a calculated one from the Alexandria database", "space_group": "C2/m", "cell": {"a": 22.081, "b": 4.537, "c": 15.047, "beta": 130.55}, "sites": [["Ba", "2a", 0, 0, 0], ["Sr", "4i", 0.0392, 0, 0.7414], ["Sr", "4i", 0.2936, 0, 0.9285], ["Sr", "4i", 0.3322, 0, 0.6604], ["Sr", "4i", 0.3688, 0, 0.4091], ["Au", "4i", 0.1451, 0, 0.4616], ["Au", "4i", 0.3355, 0, 0.1733]]}}, "values": {"formation_energy_eV_per_atom": -0.525, "energy_above_hull_meV_per_atom": 24, "cohesive_energy_eV_per_atom": 2.84, "band_gap_eV": 0.0, "states_at_fermi_level_per_eV_per_atom": 0.67, "unenhanced_sommerfeld_coefficient_mJ_per_K2_per_mol_of_atoms": 1.57, "density_g_per_cm3": 4.71, "volume_Å3_per_atom": 44.06, "magnetic_order": "ferromagnetic", "kind_of_order_is_decided_in_this_method": false, "net_moment_μB_per_formula_unit": 0.43, "formation_energy_with_spin_orbit_eV_per_atom": -0.524, "band_gap_with_spin_orbit_eV": 0.0, "states_at_fermi_level_with_spin_orbit_per_eV_per_atom": 0.7, "dimensions_of_bonding": 3, "is_polar": false, "nearest_neighbours_Å": {"Sr–Au": 3.11, "Ba–Sr": 4.52}, "neighbours": {"Ba": "10 Sr (2 at 4.52, 4 at 4.55 and 4 at 4.60 Å) and 2 Ba at 4.54 Å [cuboctahedron]", "Sr1": "3 Au (1 at 3.11 and 2 at 3.12 Å), 11 Sr at 4.31 to 4.54 Å and 1 Ba at 4.52 Å", "Sr2 and Sr3": "3 Au at 3.13 to 3.14 Å, 9 Sr at 4.27 to 4.54 Å and 2 Ba at 4.55 to 4.60 Å", "Sr4": "3 Au (1 at 3.11 and 2 at 3.12 Å)", "Au1 and Au2": "6 Sr at 3.11 to 3.14 Å [octahedron, angles 86 to 93°]"}, "lowest_mixture_of_other_formulas": [{"formula": "Sr7Au3", "space_group": "Pnma", "share_of_atoms": 0.769, "formation_energy_eV_per_atom": -0.539, "structure_is_by_analogy": true}, {"formula": "Sr3Au2", "space_group": "R-3", "share_of_atoms": 0.128, "formation_energy_eV_per_atom": -0.693, "structure_is_from": "the Materials Project"}, {"formula": "Ba3Au", "space_group": "P6_322", "share_of_atoms": 0.103, "formation_energy_eV_per_atom": -0.436, "structure_is_from": "our own calculations"}], "energy_above_that_mixture_meV_per_atom": 24}, "notes_on_the_results": {"notes": ["The Sr₇Au₃ in the mixture lies 2 meV per atom below a measured form, which is in space group P6_3mc (COD 1510514).", "The relaxed crystal is itself among the listed phases, one from Alexandria.", "The magnetic order is undecided, since the lowest states are too close to rank with confidence."]}, "run_times": {"relaxation_and_ground_state": ["The learned potential PET-MAD, first guess at the structure, which DFT may not use (13 atoms): 17 s on 4 vCPUs (AMD EPYC).", "r²SCAN single point, 9 runs: from 14 s (13 atoms, 81 k-points, light settings) to 8.0 min (26 atoms, 48 k-points, spin-polarised, light settings) on 4 vCPUs, summing to 34 min.", "r²SCAN relaxation (13 atoms, 81 k-points, spin-polarised, 5 steps): 5.5 min on 4 vCPUs (Intel Xeon 6975P-C).", "r²SCAN relaxation, 2 runs (spin-polarised): 70 s (13 atoms, 192 k-points, 2 steps) and 4.1 min (26 atoms, 96 k-points, 3 steps) on 16 vCPUs.", "r²SCAN single point with band energies (13 atoms, 192 k-points, bands at 138 k-points, spin-polarised): 1.7 min on 16 vCPUs (AMD EPYC).", "r²SCAN single point with density of states (13 atoms, 48 k-points, 384-point k-mesh for the density of states, spin-polarised): 34 s on 16 vCPUs (AMD EPYC).", "r²SCAN+SOC single point with density of states (13 atoms, 48 k-points, 384-point k-mesh for the density of states): 4.5 min on 16 vCPUs (AMD EPYC).", "Together these used 5.8 vCPU-hours."]}}